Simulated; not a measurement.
{"formula": "Ca2Mg6In3", "space_group": "P-62m", "property": "plasma frequency and Fermi velocity", "method": {"name": "r²SCAN", "program": "The DFT code and BoltzTraP2 26.3.1", "known_error": "In our tests on 28 metals, its plasma frequencies missed the measured ones by 13% in the median and were mostly too high, most of all in the magnets Fe and FeSn, at 1.7 and 2.6 times the measured."}, "notes": ["BoltzTraP2 interpolated the bands from 450 irreducible k-points. The sums over the Fermi surface are at 300 K, without spin–orbit coupling. The plasma frequency is Drude's, unscreened. All electrons are taken to have one mean free path λ, which isn't calculated. Correlations that make electrons heavier are left out."], "values": {"plasma_frequency_eV": 3.9, "rms_fermi_velocity_1e5_m_per_s": 5.79, "resistivity_times_mean_free_path_1e-16_ohm_m2": 19.8, "lowest_plasma_frequency_eV": 3.26, "highest_plasma_frequency_eV": 4.93, "resistivity_times_mean_free_path_along_best_axis_1e-16_ohm_m2": 12.3, "resistivity_times_mean_free_path_along_worst_axis_1e-16_ohm_m2": 28.4}, "structure": {"cell": {"a": 8.517, "c": 4.717}, "sites": [["Ca", "2c", "1/3", "2/3", 0], ["Mg", "3f", 0.2061, 0, 0], ["Mg", "3g", 0.7329, 0, 0.5], ["In", "3g", 0.3983, 0, 0.5]], "relaxed_in": "r²SCAN", "starting_structure": "a calculated one from the Alexandria database"}, "ground_state": {"method": "r²SCAN", "program": "dft", "energy_above_hull_meV_per_atom": 92, "magnetic_order": "none"}, "notes_on_the_results": {"notes": ["The plasma frequency is 3.26 eV in the ab plane and 4.93 along c, with a root mean square of 3.90. On their own k-mesh, these sums have 0.47 states per eV and atom at the Fermi level.", "The resistivity times λ is 28.4 × 10⁻¹⁶ Ω m² in the ab plane and 12.3 along c, with a harmonic mean of 19.8."]}, "run_times": {"this_property": ["r²SCAN single point with band energies (11 atoms, 225 k-points, bands at 42 k-points): 68 s on 4 vCPUs (Intel Xeon).", "r²SCAN single point with band energies, 6 runs (11 atoms, 225 k-points): from 8 s (bands at 80 k-points) to 36 s (bands at 320 k-points) on 16 vCPUs, summing to 2.3 min.", "BoltzTraP2, band interpolation and Boltzmann transport, 4 runs (11 atoms, 7 bands): from 5 s (42 irreducible k-points) to 6 s (450 irreducible k-points) on 4 vCPUs (AMD EPYC), summing to 22 s.", "Together these used 43 vCPU-minutes."]}}